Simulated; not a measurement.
{"formula": "NbO(PO4)", "space_group": "P4/n", "property": "electric field gradients and quadrupole couplings", "method": {"name": "r²SCAN", "program": "dft", "known_error": "In our tests on 74 crystals, 83 quadrupole couplings of various elements lay typically 10% from the measured ones, and within 25% four times in five, though small ones can be far off."}, "notes": ["The gradients are for atoms at rest. Vzz is the tensor's principal value of largest size. A coupling is the size of eQVzz/h, for the isotope's tabulated quadrupole moment Q (Stone, IAEA, INDC(NDS)-0833, 2021). A site's number counts its element's sites in the structure's order.", "The remaining notes are on the crystal's structure and ground state.", "In a wide-gap oxide of Ti, V, Nb, Ta, Mo or W, the gap in r²SCAN is typically 0 to 15% below the measured edge of absorption, by our tests."], "structure": {"origin_choice": 2, "cell": {"a": 6.419, "c": 4.103}, "sites": [["Nb", "2c", 0.25, 0.25, 0.2813], ["P", "2a", 0.25, 0.75, 0], ["O", "2c", 0.25, 0.25, 0.7098], ["O", "8g", 0.0561, 0.7302, 0.786]], "relaxed_in": "r²SCAN", "starting_structure": "a measured one from the Crystallography Open Database"}, "values": {"sites": {"Nb": {"Vzz_1e21_V_per_m2": 0.87, "asymmetry": 0.0, "Vzz_axis": "along c (towards a neighbouring O)", "isotope": "93Nb", "quadrupole_coupling_size_MHz": 6.72, "highest_NQR_line_MHz": 1.12}, "P": {"Vzz_1e21_V_per_m2": 1.28, "asymmetry": 0.0}, "O1": {"Vzz_1e21_V_per_m2": -0.37, "asymmetry": 0.0, "isotope": "17O", "quadrupole_coupling_size_MHz": 0.231, "highest_NQR_line_MHz": 0.069}, "O2": {"Vzz_1e21_V_per_m2": 9.94, "asymmetry": 0.03, "isotope": "17O", "quadrupole_coupling_size_MHz": 6.15, "highest_NQR_line_MHz": 1.85}}}, "ground_state": {"method": "r²SCAN", "program": "dft", "energy_above_hull_meV_per_atom": 0, "magnetic_order": "none"}, "notes_on_the_results": {"notes": ["By Löwdin's projections, Nb's d orbitals hold 2.96 electrons, and dxy + dx²−y² − (dxz + dyz)/2 − dz² is −0.23, with z along the axis of Vzz. These counts move charge from anions to cations, so they compare only between sites with like neighbours, and to about 0.03 electron. A positive imbalance makes Vzz more positive, but uneven p orbitals, which aren't counted, often outweigh it."]}, "run_times": {"this_property": ["r²SCAN single point with electric field gradients (14 atoms, 216 k-points): 6 s on 4 vCPUs (AMD EPYC).", "r²SCAN single point (14 atoms, 216 k-points): 9 s on 4 vCPUs (AMD EPYC).", "Together these used 60 vCPU-seconds."]}}